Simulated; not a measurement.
{"series": "N on Si in 3C-SiC", "what_changes": "the dopant's concentration, and with it the shape of its ordered array", "about": "These values are gathered from the members' own records, and the series may have further members that aren't given here. A pair of members is compared in the methods that have both. The methods disagree on it if two put it in opposite orders, each by more than any stated margin, and it's otherwise too close to tell if one is within that margin. Signs are counted likewise. A percentage is null where the mean size is within the margin. Agreement between methods doesn't show that they're right.", "quantities": [{"quantity": "free electrons for each dopant, with holes negative", "methods_and_checks": ["Plane-wave PAW calculations in VASP 6.6.1 (our patched build) of ordered supercells with the undoped lattice, on r²SCAN's structures (with rVV10 in a layered host), with no spin–orbit coupling. Our own script unfolds their bands onto the host's."], "members": [{"member": "0.926% of the Si sites (4.5×10²⁰ cm⁻³)", "note": "It lowers its site's symmetry to the point group 3m. In r²SCAN, TASK and LAK it has a moment. In r²SCAN, TASK and LAK other states lie between the host's edges, so the cell's own gap is narrower.", "r²SCAN": 0.0, "TASK": 0.0, "LAK": 0.0}, {"member": "1.56% of the Si sites (7.6×10²⁰ cm⁻³)", "note": "It lowers its site's symmetry to the point group 3m. In r²SCAN, TASK and LAK it has a moment. In r²SCAN and TASK a band edge isn't well defined. In LAK other states lie between the host's edges, so the cell's own gap is narrower.", "r²SCAN": 0.0, "TASK": 0.0, "LAK": 0.0}, {"member": "3.12% of the Si sites (1.5×10²¹ cm⁻³)", "note": "It lowers its site's symmetry to the point group 3m. In HSE06, r²SCAN, TASK and LAK it has a moment. In HSE06, r²SCAN, TASK and LAK a band edge isn't well defined.", "HSE06": 0.0, "r²SCAN": 0.0, "TASK": 0.0, "LAK": 0.0}, {"member": "3.7% of the Si sites (1.8×10²¹ cm⁻³)", "note": "It lowers its site's symmetry to the point group 3m. In HSE06, r²SCAN, TASK and LAK it has a moment. In HSE06, r²SCAN, TASK and LAK a band edge isn't well defined.", "HSE06": 0.0, "r²SCAN": 0.0, "TASK": 0.0, "LAK": 0.0}, {"member": "6.25% of the Si sites (3.0×10²¹ cm⁻³)", "note": "It lowers its site's symmetry to the point group 3m. In HSE06, r²SCAN, TASK and LAK it has a moment. In HSE06, r²SCAN, TASK and LAK a band edge isn't well defined.", "HSE06": 0.0, "r²SCAN": 0.0, "TASK": 0.0, "LAK": 0.0}], "agreement": {"margin": 0.15, "all methods": {"on_each_member's_sign": {"agree": 0, "disagree": 0, "too_close_to_tell": 5}, "on_each_pair's_order": {"agree": 0, "disagree": 0, "too_close_to_tell": 10}}, "TASK against r²SCAN": {"on_each_member's_sign": {"agree": 0, "disagree": 0, "too_close_to_tell": 5}, "on_each_pair's_order": {"agree": 0, "disagree": 0, "too_close_to_tell": 10}, "mean_difference": 0.0, "mean_absolute_difference_as_percent_of_the_mean_size": null, "mean_absolute_difference_in_changes_between_members_as_percent_of_their_mean_size": null}, "LAK against r²SCAN": {"on_each_member's_sign": {"agree": 0, "disagree": 0, "too_close_to_tell": 5}, "on_each_pair's_order": {"agree": 0, "disagree": 0, "too_close_to_tell": 10}, "mean_difference": 0.0, "mean_absolute_difference_as_percent_of_the_mean_size": null, "mean_absolute_difference_in_changes_between_members_as_percent_of_their_mean_size": null}, "HSE06 against r²SCAN": {"on_each_member's_sign": {"agree": 0, "disagree": 0, "too_close_to_tell": 3}, "on_each_pair's_order": {"agree": 0, "disagree": 0, "too_close_to_tell": 3}, "mean_difference": 0.0, "mean_absolute_difference_as_percent_of_the_mean_size": null, "mean_absolute_difference_in_changes_between_members_as_percent_of_their_mean_size": null}}}, {"quantity": "the gap between the cell's own filled and empty bands, at the undoped lattice, in eV", "methods_and_checks": ["Plane-wave PAW calculations in VASP 6.6.1 (our patched build) of ordered supercells with the undoped lattice, on r²SCAN's structures (with rVV10 in a layered host), with no spin–orbit coupling. Our own script unfolds their bands onto the host's. It's over the k-points that were run, and counts the dopant's own bands. It's negative where they overlap, and isn't given where the carriers are clearly free or a band is partly filled."], "members": [{"member": "0.926% of the Si sites (4.5×10²⁰ cm⁻³)", "note": "It lowers its site's symmetry to the point group 3m. In r²SCAN, TASK and LAK it has a moment. In r²SCAN, TASK and LAK other states lie between the host's edges, so the cell's own gap is narrower.", "r²SCAN": 0.714, "TASK": 0.849, "LAK": 0.982}, {"member": "1.56% of the Si sites (7.6×10²⁰ cm⁻³)", "note": "It lowers its site's symmetry to the point group 3m. In r²SCAN, TASK and LAK it has a moment. In r²SCAN and TASK a band edge isn't well defined. In LAK other states lie between the host's edges, so the cell's own gap is narrower.", "r²SCAN": 0.637, "TASK": 0.731, "LAK": 0.883}, {"member": "3.12% of the Si sites (1.5×10²¹ cm⁻³)", "note": "It lowers its site's symmetry to the point group 3m. In HSE06, r²SCAN, TASK and LAK it has a moment. In HSE06, r²SCAN, TASK and LAK a band edge isn't well defined.", "HSE06": 1.143, "r²SCAN": 0.572, "TASK": 0.633, "LAK": 0.795}, {"member": "3.7% of the Si sites (1.8×10²¹ cm⁻³)", "note": "It lowers its site's symmetry to the point group 3m. In HSE06, r²SCAN, TASK and LAK it has a moment. In HSE06, r²SCAN, TASK and LAK a band edge isn't well defined.", "HSE06": 0.827, "r²SCAN": 0.173, "TASK": 0.169, "LAK": 0.346}, {"member": "6.25% of the Si sites (3.0×10²¹ cm⁻³)", "note": "It lowers its site's symmetry to the point group 3m. In HSE06, r²SCAN, TASK and LAK it has a moment. In HSE06, r²SCAN, TASK and LAK a band edge isn't well defined.", "HSE06": 1.112, "r²SCAN": 0.465, "TASK": 0.462, "LAK": 0.653}], "agreement": {"margin": 0.01, "all methods": {"on_each_member's_sign": {"agree": 5, "disagree": 0}, "on_each_pair's_order": {"agree": 10, "disagree": 0}}, "TASK against r²SCAN": {"on_each_member's_sign": {"agree": 5, "disagree": 0}, "on_each_pair's_order": {"agree": 10, "disagree": 0}, "mean_difference": 0.0566, "mean_absolute_difference_as_percent_of_the_mean_size": 11.6, "mean_absolute_difference_in_changes_between_members_as_percent_of_their_mean_size": 29.9}, "LAK against r²SCAN": {"on_each_member's_sign": {"agree": 5, "disagree": 0}, "on_each_pair's_order": {"agree": 10, "disagree": 0}, "mean_difference": 0.22, "mean_absolute_difference_as_percent_of_the_mean_size": 42.9, "mean_absolute_difference_in_changes_between_members_as_percent_of_their_mean_size": 19.8}, "HSE06 against r²SCAN": {"on_each_member's_sign": {"agree": 3, "disagree": 0}, "on_each_pair's_order": {"agree": 3, "disagree": 0}, "mean_difference": 0.624, "mean_absolute_difference_as_percent_of_the_mean_size": 154.7, "mean_absolute_difference_in_changes_between_members_as_percent_of_their_mean_size": 20.8}}}, {"quantity": "the change in the gap between the host's band edges, at the undoped lattice, in eV", "methods_and_checks": ["Plane-wave PAW calculations in VASP 6.6.1 (our patched build) of ordered supercells with the undoped lattice, on r²SCAN's structures (with rVV10 in a layered host), with no spin–orbit coupling. Our own script unfolds their bands onto the host's. None of these functionals has the carriers' dynamical screening, which narrows a real doped crystal's gap, and only the hybrid has part of their exchange. The gap's narrowing by carriers missed our check: for Si in β-Ga₂O₃ and Zn in GaAs, HSE06 gave only about 12% of that inferred from measurements, and the meta-GGAs about 5%. For 11 isovalent dopants in tetrahedral hosts and In₂O₃, HSE06's change of gap, with the lattice free, always had the measured sign, and a median error of 0.02 eV, or 18% (15 to 34% in the meta-GGAs). It missed our check on the differences between one host's dopants. The array's shape matters. For 147 dopants in two shapes of cell, scaled to one concentration, r²SCAN's change of gap differed by a median of 0.012 eV (28% of it), and for one in ten by over 0.04 eV, or more than its own size. The edges are the host's own, at Γ and at X, and each is the mean of any states that the dopant splits, at one k-point of the cell. Its own states, a split-off one or another valley may lie further into the gap."], "members": [{"member": "0.926% of the Si sites (4.5×10²⁰ cm⁻³)", "note": "It lowers its site's symmetry to the point group 3m. In r²SCAN, TASK and LAK it has a moment. In r²SCAN, TASK and LAK other states lie between the host's edges, so the cell's own gap is narrower.", "r²SCAN": 0.037, "TASK": 0.029, "LAK": 0.028}, {"member": "1.56% of the Si sites (7.6×10²⁰ cm⁻³)", "note": "It lowers its site's symmetry to the point group 3m. In r²SCAN, TASK and LAK it has a moment. In r²SCAN and TASK a band edge isn't well defined. In LAK other states lie between the host's edges, so the cell's own gap is narrower.", "LAK": 0.048}, {"member": "3.12% of the Si sites (1.5×10²¹ cm⁻³)", "note": "It lowers its site's symmetry to the point group 3m. In HSE06, r²SCAN, TASK and LAK it has a moment. In HSE06, r²SCAN, TASK and LAK a band edge isn't well defined."}, {"member": "3.7% of the Si sites (1.8×10²¹ cm⁻³)", "note": "It lowers its site's symmetry to the point group 3m. In HSE06, r²SCAN, TASK and LAK it has a moment. In HSE06, r²SCAN, TASK and LAK a band edge isn't well defined."}, {"member": "6.25% of the Si sites (3.0×10²¹ cm⁻³)", "note": "It lowers its site's symmetry to the point group 3m. In HSE06, r²SCAN, TASK and LAK it has a moment. In HSE06, r²SCAN, TASK and LAK a band edge isn't well defined."}]}, {"quantity": "the change in the gap once the lattice is free, in eV", "methods_and_checks": ["Plane-wave PAW calculations in VASP 6.6.1 (our patched build) of ordered supercells with the undoped lattice, on r²SCAN's structures (with rVV10 in a layered host), with no spin–orbit coupling. Our own script unfolds their bands onto the host's. None of these functionals has the carriers' dynamical screening, which narrows a real doped crystal's gap, and only the hybrid has part of their exchange. The gap's narrowing by carriers missed our check: for Si in β-Ga₂O₃ and Zn in GaAs, HSE06 gave only about 12% of that inferred from measurements, and the meta-GGAs about 5%. For 11 isovalent dopants in tetrahedral hosts and In₂O₃, HSE06's change of gap, with the lattice free, always had the measured sign, and a median error of 0.02 eV, or 18% (15 to 34% in the meta-GGAs). It missed our check on the differences between one host's dopants. The array's shape matters. For 147 dopants in two shapes of cell, scaled to one concentration, r²SCAN's change of gap differed by a median of 0.012 eV (28% of it), and for one in ten by over 0.04 eV, or more than its own size. The edges are the host's own, at Γ and at X, and each is the mean of any states that the dopant splits, at one k-point of the cell. Its own states, a split-off one or another valley may lie further into the gap. To that is added the undoped host's change of gap, in r²SCAN, under the strain that would free the doped cell."], "members": [{"member": "0.926% of the Si sites (4.5×10²⁰ cm⁻³)", "note": "It lowers its site's symmetry to the point group 3m. In r²SCAN, TASK and LAK it has a moment. In r²SCAN, TASK and LAK other states lie between the host's edges, so the cell's own gap is narrower.", "r²SCAN": 0.035, "TASK": 0.027, "LAK": 0.026}, {"member": "1.56% of the Si sites (7.6×10²⁰ cm⁻³)", "note": "It lowers its site's symmetry to the point group 3m. In r²SCAN, TASK and LAK it has a moment. In r²SCAN and TASK a band edge isn't well defined. In LAK other states lie between the host's edges, so the cell's own gap is narrower.", "LAK": 0.045}, {"member": "3.12% of the Si sites (1.5×10²¹ cm⁻³)", "note": "It lowers its site's symmetry to the point group 3m. In HSE06, r²SCAN, TASK and LAK it has a moment. In HSE06, r²SCAN, TASK and LAK a band edge isn't well defined."}, {"member": "3.7% of the Si sites (1.8×10²¹ cm⁻³)", "note": "It lowers its site's symmetry to the point group 3m. In HSE06, r²SCAN, TASK and LAK it has a moment. In HSE06, r²SCAN, TASK and LAK a band edge isn't well defined."}, {"member": "6.25% of the Si sites (3.0×10²¹ cm⁻³)", "note": "It lowers its site's symmetry to the point group 3m. In HSE06, r²SCAN, TASK and LAK it has a moment. In HSE06, r²SCAN, TASK and LAK a band edge isn't well defined."}]}, {"quantity": "the lattice's mean linear strain over the dopants' density, in Å³", "methods_and_checks": ["r²SCAN in VASP 6.6.1 (our patched build): the stress of an ordered supercell, relaxed at the undoped lattice, over the host's stiffness. Against measured lattices, for 17 dopants in Si, Ge, diamond, GaAs, GaSb and two oxides, the median error in the strain over the dopants' density was 0.25 Å³, or 9%, with every sign right, which passed our check. In those oxides, Nb's in SrTiO₃ was 1% too large, and Sn's in In₂O₃ 37% too small. It has no layered host."], "members": [{"member": "0.926% of the Si sites (4.5×10²⁰ cm⁻³)", "note": "It lowers its site's symmetry to the point group 3m. In r²SCAN, TASK and LAK it has a moment. In r²SCAN, TASK and LAK other states lie between the host's edges, so the cell's own gap is narrower.", "r²SCAN": -1.8}, {"member": "1.56% of the Si sites (7.6×10²⁰ cm⁻³)", "note": "It lowers its site's symmetry to the point group 3m. In r²SCAN, TASK and LAK it has a moment. In r²SCAN and TASK a band edge isn't well defined. In LAK other states lie between the host's edges, so the cell's own gap is narrower.", "r²SCAN": -1.76}, {"member": "3.12% of the Si sites (1.5×10²¹ cm⁻³)", "note": "It lowers its site's symmetry to the point group 3m. In HSE06, r²SCAN, TASK and LAK it has a moment. In HSE06, r²SCAN, TASK and LAK a band edge isn't well defined.", "r²SCAN": -1.77}, {"member": "3.7% of the Si sites (1.8×10²¹ cm⁻³)", "note": "It lowers its site's symmetry to the point group 3m. In HSE06, r²SCAN, TASK and LAK it has a moment. In HSE06, r²SCAN, TASK and LAK a band edge isn't well defined.", "r²SCAN": -1.71}, {"member": "6.25% of the Si sites (3.0×10²¹ cm⁻³)", "note": "It lowers its site's symmetry to the point group 3m. In HSE06, r²SCAN, TASK and LAK it has a moment. In HSE06, r²SCAN, TASK and LAK a band edge isn't well defined.", "r²SCAN": -1.81}]}]}